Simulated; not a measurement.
{"formula": "HfFe6Ge6", "space_group": "P6/mmm", "property": "shifts of the vibrations at Γ with pressure", "method": {"name": "harmonic modes at Γ, from force constants by displacements in r²SCAN, in cells with 2% less and more volume, with the shape and atoms relaxed, in the same magnetic order", "program": "The DFT code, with our own scripts for the modes and their slopes", "known_error": "In our only test on a metal, Sb, the slope was nearly twice the measured one, while in 14 insulators without moments, half of 62 measured slopes, all under 10 cm⁻¹ per GPa, were met within 0.4."}, "notes": ["A Grüneisen parameter is −d ln ν/d ln V, and a slope is that times the frequency over the bulk modulus, both at zero pressure and 0 K.", "In our tests, two codes' Grüneisen parameters differed by up to 0.15 for lines above 170 cm⁻¹, and mostly by up to 0.4 for those from 90 to 150, and none under 90 was compared. For a line near 90 cm⁻¹ that pressure softens fast, they were −5.9 and −4.4.", "In our tests on 20 non-magnetic metals in r²SCAN, 1.5 times the k-points along each axis changed the highest line's Grüneisen parameter by 3% or less in 18, and by 10 and 14% in the other two.", "The k-points can move a metal's low modes far: in our tests a denser mesh raised one by half in one metal, and made a large imaginary one real in another.", "The values leave out spin–orbit coupling.", "The remaining notes are on the crystal's structure and ground state.", "r²SCAN can give a metal moments that are too large, or that the real one lacks, and can choose the wrong order."], "caution": "Some of these results are doubtful; see the notes after them.", "structure": {"cell": {"a": 5.058, "c": 8.106}, "sites": [["Hf", "1a", 0, 0, 0], ["Fe", "6i", 0.5, 0, 0.2499], ["Ge", "2c", "1/3", "2/3", 0], ["Ge", "2d", "1/3", "2/3", 0.5], ["Ge", "2e", 0, 0, 0.3379]], "relaxed_in": "r²SCAN", "starting_structure": "a measured one from the Crystallography Open Database"}, "values": {"highest_mode_slope_cm-1_per_GPa": 5.2, "highest_mode_gruneisen_parameter": 2.26, "least_gruneisen_parameter_of_modes_from_50_cm-1": 0.7, "modes": [{"frequency_cm-1": 88, "symmetry": "E1u", "allowed_in": "infrared", "gruneisen_parameter": 1.9, "slope_cm-1_per_GPa": 1.2, "kinetic_energy_and_motion": "Ge 52%, Hf 44%"}, {"frequency_cm-1": 101, "symmetry": "A2u", "allowed_in": "infrared", "gruneisen_parameter": 1.5, "slope_cm-1_per_GPa": 1.1, "kinetic_energy_and_motion": "Hf 64%, Ge 21%"}, {"frequency_cm-1": 117, "symmetry": "E1g", "allowed_in": "Raman", "gruneisen_parameter": 1.1, "slope_cm-1_per_GPa": 0.9, "kinetic_energy_and_motion": "Fe 56%, Ge 44%"}, {"frequency_cm-1": 133, "symmetry": "E2g", "allowed_in": "Raman", "gruneisen_parameter": 1.6, "slope_cm-1_per_GPa": 1.5, "kinetic_energy_and_motion": "Ge 84%, Fe 16%; stretches Ge–Ge"}, {"frequency_cm-1": 134, "symmetry": "E1u", "allowed_in": "infrared", "gruneisen_parameter": 1.8, "slope_cm-1_per_GPa": 1.7, "kinetic_energy_and_motion": "Ge 76%, Fe 16%"}, {"frequency_cm-1": 160, "symmetry": "E1u", "allowed_in": "infrared", "gruneisen_parameter": 1.8, "slope_cm-1_per_GPa": 2.0, "kinetic_energy_and_motion": "Ge 59%, Hf 28%"}, {"frequency_cm-1": 168, "symmetry": "E2g", "allowed_in": "Raman", "gruneisen_parameter": 1.8, "slope_cm-1_per_GPa": 2.1, "kinetic_energy_and_motion": "Ge 98%; stretches Ge–Ge"}, {"frequency_cm-1": 169, "symmetry": "A2u", "allowed_in": "infrared", "gruneisen_parameter": 0.7, "slope_cm-1_per_GPa": 0.8, "kinetic_energy_and_motion": "Ge 81%, Hf 18%"}, {"frequency_cm-1": 176, "symmetry": "E1g", "allowed_in": "Raman", "gruneisen_parameter": 1.81, "slope_cm-1_per_GPa": 2.2, "kinetic_energy_and_motion": "Fe 55%, Ge 45%; stretches Fe–Ge"}, {"frequency_cm-1": 185, "symmetry": "E1u", "allowed_in": "infrared", "gruneisen_parameter": 1.9, "slope_cm-1_per_GPa": 2.5, "kinetic_energy_and_motion": "Ge 53%, Fe 46%; stretches Fe–Ge"}, {"frequency_cm-1": 192, "symmetry": "B2g", "allowed_in": "neither Raman nor infrared", "gruneisen_parameter": 0.88, "slope_cm-1_per_GPa": 1.2, "kinetic_energy_and_motion": "Fe 100%"}, {"frequency_cm-1": 201, "symmetry": "B1g", "allowed_in": "neither Raman nor infrared", "gruneisen_parameter": 1.45, "slope_cm-1_per_GPa": 2.0, "kinetic_energy_and_motion": "Ge 72%, Fe 28%"}, {"frequency_cm-1": 205, "symmetry": "B1u", "allowed_in": "neither Raman nor infrared", "gruneisen_parameter": 0.91, "slope_cm-1_per_GPa": 1.3, "kinetic_energy_and_motion": "Fe 100%"}, {"frequency_cm-1": 210, "symmetry": "A1g", "allowed_in": "Raman", "gruneisen_parameter": 2.46, "slope_cm-1_per_GPa": 3.6, "kinetic_energy_and_motion": "Ge 92%; stretches Ge–Ge"}, {"frequency_cm-1": 222, "symmetry": "B1g", "allowed_in": "neither Raman nor infrared", "gruneisen_parameter": 1.82, "slope_cm-1_per_GPa": 2.8, "kinetic_energy_and_motion": "Ge 100%; stretches Fe–Ge"}, {"frequency_cm-1": 236, "symmetry": "A1g", "allowed_in": "Raman", "gruneisen_parameter": 1.81, "slope_cm-1_per_GPa": 3.0, "kinetic_energy_and_motion": "Fe 92%; stretches Fe–Ge"}, {"frequency_cm-1": 236, "symmetry": "A2u", "allowed_in": "infrared", "gruneisen_parameter": 1.53, "slope_cm-1_per_GPa": 2.5, "kinetic_energy_and_motion": "Ge 100%; stretches Fe–Ge"}, {"frequency_cm-1": 241, "symmetry": "E2u", "allowed_in": "neither Raman nor infrared", "gruneisen_parameter": 1.45, "slope_cm-1_per_GPa": 2.4, "kinetic_energy_and_motion": "Fe 100%; stretches Fe–Ge"}, {"frequency_cm-1": 253, "symmetry": "E1g", "allowed_in": "Raman", "gruneisen_parameter": 2.01, "slope_cm-1_per_GPa": 3.5, "kinetic_energy_and_motion": "Fe 89%; stretches Fe–Ge"}, {"frequency_cm-1": 257, "symmetry": "E1u", "allowed_in": "infrared", "gruneisen_parameter": 2.12, "slope_cm-1_per_GPa": 3.8, "kinetic_energy_and_motion": "Fe 85%; stretches Fe–Ge"}, {"frequency_cm-1": 286, "symmetry": "E2g", "allowed_in": "Raman", "gruneisen_parameter": 1.51, "slope_cm-1_per_GPa": 3.0, "kinetic_energy_and_motion": "Fe 82%, Ge 18%; stretches Fe–Ge"}, {"frequency_cm-1": 296, "symmetry": "B2u", "allowed_in": "neither Raman nor infrared", "gruneisen_parameter": 2.49, "slope_cm-1_per_GPa": 5.1, "kinetic_energy_and_motion": "Fe 100%"}, {"frequency_cm-1": 317, "symmetry": "A2u", "allowed_in": "infrared", "gruneisen_parameter": 1.76, "slope_cm-1_per_GPa": 3.9, "kinetic_energy_and_motion": "Ge 52%, Fe 48%; stretches Fe–Ge"}, {"frequency_cm-1": 328, "symmetry": "B1g", "allowed_in": "neither Raman nor infrared", "gruneisen_parameter": 2.26, "slope_cm-1_per_GPa": 5.2, "kinetic_energy_and_motion": "Fe 71%, Ge 29%; stretches Fe–Ge"}], "bulk_modulus_GPa": 144, "percent_change_of_axes_for_1_percent_of_volume": {"a": 0.35, "c": 0.3}}, "ground_state": {"method": "r²SCAN", "program": "dft", "energy_above_hull_meV_per_atom": 0, "magnetic_order": "antiferromagnetic"}, "notes_on_the_results": {"notes": ["If it's really a metal, free electrons largely hide the infrared lines.", "A separate calculation of its harmonic spectrum, by frozen waves, found no imaginary mode at its own wavevectors."]}, "run_times": {"this_property": ["r²SCAN relaxation in a fixed cell, 5 runs (13 atoms, 600 k-points, spin-polarised): from 29 s (1 step) to 49 s (3 steps) on 16 vCPUs (AMD EPYC), summing to 3.2 min.", "r²SCAN finite-difference Γ-point phonons with their ground state, 3 runs (13 atoms, 600 k-points, spin-polarised): 18 to 22 min each on 16 vCPUs (AMD EPYC), summing to 60 min.", "Together these used 17 vCPU-hours."]}}